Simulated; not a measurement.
{"formula": "Mn3Ir4Al", "space_group": "Pmmm", "property": "magnetic ground state among collinear orders", "method": {"name": "r²SCAN", "program": "dft", "known_error": "On metals of V to Ni other than oxides and halides in our tests, it told rightly whether a magnet has a net moment or is an antiferromagnet in 82 of 96, made strong magnets' net moments 14% too large on average, and gave moments to 13 of 22 that have no magnetic order. Its competing phases and elements may have used any of our builds. Put on one zero, their energies agreed within 0.13 meV per atom in nine of ten, but about one magnetic run in fifty ended in another state."}, "notes": ["The moments are spins alone, and a site's is that within a sphere whose radius is about 0.4 of its atom's shortest bond.", "A label such as Mn1 counts that element's sites, in the structure's order.", "The values with spin–orbit coupling rest on a further run, with no atom moved and the spins started along c. All the others leave it out.", "Plain r²SCAN's moments in the antiferromagnetic metals that we tested were about right where the measured ones are large, but 1 to 2 μB too high where those are about 2 μB or less. Plain r²SCAN also gives moments, small or large, to many metals that have no magnetic order.", "r²SCAN's large moments on Mn made several metals' volumes over 5% too large in our tests."], "caution": "Some of these results are doubtful; see the notes after them.", "structure": {"cell": {"a": 3.042, "b": 4.258, "c": 8.534}, "sites": [["Mn", "1a", 0, 0, 0], ["Mn", "2r", 0, 0.5, 0.2488], ["Ir", "1f", 0.5, 0.5, 0], ["Ir", "1h", 0.5, 0.5, 0.5], ["Ir", "2s", 0.5, 0, 0.2566], ["Al", "1c", 0, 0, 0.5]], "relaxed_in": "r²SCAN", "starting_structure": "a calculated one from the Alexandria database"}, "values": {"magnetic_order": "antiferromagnetic", "kind_of_order_is_decided_in_this_method": true, "net_moment_μB_per_formula_unit": 0.0, "site_moments_μB": {"Mn1": [3.79, -3.79], "Mn2": [3.65, -3.65], "Ir1": [0.46, -0.46], "Ir3": [0.35, -0.35]}, "with_spin_orbit": {"sizes_of_spin_moments_μB": {"Mn": {"from": 3.64, "to": 3.79}, "Ir": {"from": 0.0, "to": 0.43}}}, "without_it_on_the_same_k_points": {"sizes_of_spin_moments_μB": {"Mn": {"from": 3.65, "to": 3.8}, "Ir": {"from": 0.0, "to": 0.44}}}, "list_of_orders": [{"order": "the ground state's order (spins opposed in none of the Mn1–Mn2 pairs at 3.01 Å, none of the Mn2–Mn2 pairs at 4.25 Å and all at 4.28 Å)", "energy_meV_per_magnetic_atom": -35}, {"order": "parallel spins", "energy_meV_per_magnetic_atom": 0}, {"order": "spins opposed in half of the Mn1–Mn2 pairs at 3.01 Å, 1/3 of the Mn2–Mn2 pairs at 4.25 Å and all at 4.28 Å", "energy_meV_per_magnetic_atom": 23}, {"order": "spins opposed in all of the Mn1–Mn2 pairs at 3.01 Å, none of the Mn2–Mn2 pairs at 4.25 Å and none at 4.28 Å", "energy_meV_per_magnetic_atom": 65}]}, "ground_state": {"method": "r²SCAN", "program": "dft", "energy_above_hull_meV_per_atom": 41}, "notes_on_the_results": {"notes": ["By their coarse meshes of k-points, the list's energies can be several meV off.", "The crystal's relaxation moved far from the starting structure.", "Spins are parallel out to 4.26 Å, and opposed in all of the Mn2–Mn2 pairs at 4.29 Å and in none at 5.23 Å. The spins form (001) layers 2.1 to 4.3 Å apart, three up and three down.", "This is the lowest state found from 23 collinear starts. The list's distances and energies, per Mn, are from rougher runs with fewer k-points, on the structure relaxed from parallel spins. With the two compared states relaxed and with the full k-points, this state lies 37 meV per Mn below parallel spins. The list leaves out further states, from +24 up."]}}